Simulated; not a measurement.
{"material": "amorphous C₈₆B₈H₆ at 3.199 g/cm³", "nominal_atomic_percent": {"B": 8.0, "C": 86.0, "H": 6.0}, "how_its_cells_were_made": "Learned potentials (NEPs) cooled 6 melts of about 102 atoms (starting temperature 4000 K) at 8.8 to 140 K/ps, at the stated density. Of several coolings of each, the amorphous one of lowest energy was annealed by the learned potential PET-MAD. The amorphous ones were 6 from NEP89. VASP, in r²SCAN+rVV10 without spin, then relaxed each glass's atoms at 0 K. Springs hindered gas molecules from forming while it was hot. The density is an input. So fast a quench leaves far more dangling bonds than a real film has, and the composition may really crystallise or unmix.", "cell": "Number 5 of 6. One cell's values scatter about the glass's.", "atoms_in_the_cell": {"B": 9, "C": 91, "H": 7}, "structure": {"method": "A learned potential's quench, last relaxed in r²SCAN+rVV10 by our DFT code.", "cubic_cell_side_angstrom": 8.534, "positions_angstrom": {"B": [[3.09, 1.0, 3.52], [7.11, 0.99, 0.9], [0.18, 3.33, 3.4], [4.55, 3.84, 2.82], [8.0, 6.16, 5.15], [0.99, 3.33, 5.94], [3.0, 5.69, 8.48], [4.43, 1.44, 8.27], [2.49, 0.97, 1.86]], "C": [[6.58, 2.0, 2.01], [1.08, 7.54, 0.95], [2.36, 2.88, 6.64], [0.95, 4.03, 4.52], [6.78, 0.12, 3.69], [4.78, 3.84, 4.36], [5.04, 2.11, 7.0], [6.49, 7.79, 7.39], [2.81, 7.2, 2.76], [2.14, 7.31, 8.48], [6.21, 4.07, 0.68], [1.98, 6.19, 5.05], [5.09, 2.33, 2.22], [4.82, 3.63, 7.14], [0.9, 5.71, 2.81], [2.38, 3.35, 4.15], [7.22, 2.17, 5.7], [5.6, 6.42, 2.18], [1.64, 8.28, 7.36], [5.93, 7.52, 1.15], [4.52, 5.32, 2.13], [1.81, 5.69, 6.43], [7.3, 8.01, 1.36], [6.79, 5.23, 7.26], [4.31, 2.43, 0.96], [6.95, 6.25, 2.94], [6.57, 2.23, 4.53], [6.21, 0.07, 6.22], [1.16, 0.56, 1.01], [2.89, 2.51, 1.6], [7.9, 3.99, 2.36], [4.62, 1.46, 3.36], [4.79, 0.1, 5.74], [3.23, 5.78, 2.86], [3.89, 7.98, 6.69], [7.56, 7.72, 2.83], [1.98, 3.11, 0.64], [2.13, 7.77, 5.01], [2.57, 0.01, 6.26], [2.28, 1.87, 4.5], [5.92, 4.48, 6.41], [8.22, 7.15, 0.5], [6.43, 1.61, 6.84], [6.94, 3.37, 1.66], [5.31, 0.05, 3.43], [4.27, 8.38, 8.07], [6.87, 5.11, 0.09], [1.99, 4.65, 0.74], [0.66, 4.92, 0.0], [7.86, 7.31, 7.58], [0.69, 5.36, 7.12], [3.44, 3.99, 6.49], [8.07, 5.41, 2.2], [7.2, 1.59, 3.36], [0.2, 8.22, 6.86], [0.82, 0.85, 2.4], [4.81, 3.82, 0.17], [4.11, 6.46, 6.47], [4.49, 6.25, 5.02], [2.14, 2.3, 7.97], [8.37, 7.98, 5.44], [7.93, 5.96, 6.72], [6.84, 5.53, 4.32], [0.86, 8.38, 4.53], [4.42, 1.59, 5.75], [0.07, 1.16, 7.25], [4.55, 7.81, 4.5], [0.51, 8.08, 3.09], [2.85, 3.55, 2.72], [0.86, 1.39, 4.64], [0.11, 2.01, 5.95], [1.34, 7.1, 2.4], [8.08, 5.68, 0.74], [0.18, 1.81, 3.36], [3.32, 7.85, 0.45], [3.1, 5.42, 6.98], [1.28, 1.08, 8.11], [5.56, 5.08, 4.99], [5.0, 7.86, 2.2], [0.82, 5.58, 4.34], [4.15, 5.06, 0.72], [5.57, 7.8, 8.34], [7.39, 1.62, 7.99], [7.11, 8.34, 5.11], [2.13, 4.87, 2.26], [3.44, 4.14, 4.92], [3.27, 5.58, 4.44], [2.9, 1.61, 5.81], [3.13, 8.03, 4.0], [3.57, 7.98, 1.8], [5.08, 2.3, 4.56]], "H": [[0.21, 3.93, 8.47], [4.99, 6.27, 7.06], [7.27, 4.55, 4.14], [3.12, 1.78, 8.12], [6.68, 3.72, 6.05], [7.57, 2.68, 8.17], [0.98, 2.89, 1.05]]}}, "density": {"method": "It's an input.", "g_per_cm3": 3.2}, "pressure": {"method": "The static pressure at that density, in r²SCAN+rVV10 by our DFT code.", "known_error": "It was within 1.5 GPa of VASP's in 19 films. It depends on the quench, and isn't a prediction of a deposited film's stress.", "caution": "Some of these results are doubtful; see the notes after them.", "gpa": 22.6, "notes_on_the_results": {"caution": ["At this density the quenched network is strongly compressed, so the values below aren't those of a film that is free of stress."]}}, "thermal_conductivity": {"method": "Calculated by the harmonic theory of Allen and Feldman, in r²SCAN+rVV10 without spin, by our plane-wave PAW DFT code. That relaxed the cell's atoms again at its volume, to 0.003 eV/Å, and found its force constants by perturbation theory, at 500 eV and the k-point (¼, ¼, ¼). They were interpolated to 4×4×4 wavevectors, with the long-ranged forces of the Born charges. A mode's diffusivity sums its couplings to the others by the heat flux, and we gave that sum's delta function a Gaussian's standard deviation of 3 meV, which is four spacings of the lower half of the modes. The modes have Bose–Einstein statistics, and the structure is frozen at every temperature. Anharmonicity, the long free paths of sound waves, any electrons' heat and a film's interfaces are left out.", "known_error": "It failed its check, and can read far too low. For 17 films of silicon nitride, silicon and carbon at room temperature, it gave a median 0.7 of the measured value, and 0.4 to 1.0 for eight in ten. It told them apart no better than one constant does. Hydrogenated silicon came out at a third of the measured value, and a bulk diamond-like carbon at under a tenth. Three carbon films read 0.8 to 1.5 at room temperature, and 0.4 to 0.9 at 100 K.", "cautions": ["Some of these results are doubtful; see the notes after them."], "at_300_k_w_per_m_k": 2.52, "along_x_y_and_z_at_300_k_w_per_m_k": [2.56, 1.95, 3.05], "by_temperature_w_per_m_k": {"100 K": 0.46, "150 K": 0.951, "200 K": 1.5, "250 K": 2.04, "300 K": 2.52, "400 K": 3.28, "500 K": 3.8, "600 K": 4.16}, "notes_on_the_results": {"cautions": ["In this cell, halving or doubling the Gaussian changes the value at 300 K by 17%.", "In this cell, halving or doubling the Gaussian changes the value at 100 K by 52%."]}}, "dielectric_response": {"method": "Perturbation theory in r²SCAN+rVV10 by our DFT code, on a shifted 2×2×2 mesh, with the ions' part from the harmonic modes at Γ. One soft mode can dominate that part in a cell.", "known_error": "These weren't checked against measurements, and defect levels in a quenched cell's gap can inflate them. In 16 cells the electronic constant was a median 7% above that of a method in VASP, and the static one 11%.", "electronic_dielectric_constant": 9.21, "static_dielectric_constant": 10.7, "mean_born_charges_e": {"B": 1.02, "C": -0.1, "H": 0.03}}, "run_times": ["r²SCAN+rVV10 relaxation, perturbation theory with a field and Allen–Feldman sums in our DFT code (107 atoms): 426 s on 16 vCPUs (AMD EPYC)."]}